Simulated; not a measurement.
{"what": "Modifying a surface, as before an etch: added HF, on Ge(110), with one H on each top Ge atom", "coverage": "1 HF molecule in the cell, which is 0.7 per nm², or 1/6 for each (1×1) cell of the unreconstructed face", "series": "The coverage changes, through 1, 2, 3, 4 and 6 in the cell.", "method": "Plane-wave PAW DFT in our DFT code, with a smooth cutoff centred on 570 eV, a Γ-centred 3×3 mesh, a dipole correction, and Gaussian smearing of 0.02 eV, extrapolated to zero. Slabs and gases were relaxed in r²SCAN+rVV10. RPBE, rev-vdW-DF2 and HSE06 are single points on the r²SCAN+rVV10 structures and lattice, and of those only rev-vdW-DF2 has dispersion. The cell keeps the untreated lattice, so a modified layer can be strained. Energies have no zero-point, thermal or spin–orbit terms, and none is a barrier. Each slab's energy had a search for lower electronic states, spin-polarised ones included (a lighter one in HSE06). Each gas is the lowest of a few shapes, in each functional's own lowest spin, which needn't be the measured ground state.", "starting_surface": "Ge₆₀H₂₄, over 135.8 Å². The slab was cut from the bulk crystal, with 5 atomic layers and an H-capped back. The lowest layer and its H are held.", "search": "Basin hopping with short anneals, on the learned potentials PET-MAD-XS and PET-MAD-S (1.6), which have no spin, tried 4,515 structures, with the added atoms on the surface, in its bonds and beneath it. The lowest structures on like materials, at a neighbouring coverage (after a further search) and with other added elements were also tried here, first on a learned potential. The surface's own atoms could move, but none was added or lost. A structure didn't count if a molecule had come off (but for a hydride that hydrogen bonds hold), if two like added atoms had bonded, if one lay among the held atoms, or if it stood over 6 Å above the starting top. DFT calculated 11 of them and relaxed 7, with PET-MAD-S choosing the optimiser's steps. The lowest in this cell needn't be the real surface's form, nor one that it can reach.", "known_errors": "This kind's check against measurements passed for structures, and missed for energies and levels. In r²SCAN+rVV10, 25 bond lengths of adatoms on metals, Si and Ge were off by a mean 1.3% (0.03 Å), and the commonest site was right in all 30 layers, though for I on Ni(100) the lowest structure was a rebuilt one, and not the measured overlayer. It overbound H, O, Cl and I on metals by a mean 12% of the bond to the free atom (0.41 eV in 14 cases, against a mark of 8%), and by 28% in the four with a halogen. On those 14, rev-vdW-DF2 erred by 12% and RPBE by 5%. They take the lowest calculated coverage, which can be below the measured one. In r²SCAN+rVV10, eight changes of a work function, ionisation energy or electron affinity were off by a mean 38% (0.51 eV, against a mark of 25%), and 11 of 12 measured signs were right. The largest error was 87% (2.6 eV), for O on diamond, where the search found a rebuilt layer that the real surface needn't have. No binding energy was checked on a semiconductor. Against nine measured enthalpies of reactions among main-group gases, the bare electronic energies were off by a mean 2% (0.16 eV) in r²SCAN+rVV10, 8% in RPBE, 5% in rev-vdW-DF2 and 2% in HSE06. Against four of tungsten's fluorides, which also lack spin–orbit coupling, r²SCAN+rVV10 overbound by a mean 7% (0.9 eV). Removal energies haven't been checked against measurements, and aren't etch rates. They can jump by several eV between coverages, with how well the hole heals. Of about 1,600 whose remaining atoms another calculation also reached, a fifth were over 10% lower with the rest in its lowest known form. RPBE's removal energies can be far below the others'. In one test each on Si, TiN and HfO₂, relaxing the slabs in RPBE at its own volume raised them by 1, 5 and 19% (up to 0.65 eV), which closed under a fifth of that difference. A second search, twice as hard and from another seed, ended over 0.05 eV a cell above or below the first in 3 of 78 plain overlayers, and in 33 of 76 rebuilt layers. Those 33 differed by a median 3% of the mean reaction energy (0.04 eV), and four by over 10%. On the same structures and one k-point, VASP differed from our DFT code by a mean 0.7% in both 173 reaction energies (0.01 eV) and 100 removal energies (0.03 eV). Lower structures can still have been missed. A rebuilt layer's shift of levels depends on the structure that its search ended in, which all the methods share. In 76 such layers a second search moved it by a mean 22% (0.24 eV) in r²SCAN+rVV10, and by up to 2 eV, with a change of sign. It moved 78 plain overlayers' shifts by a mean 4%, and seven of those by 0.05 to 0.5 eV.", "lowest_structure_in_r²SCAN+rVV10": "Back bonds broken in the cell: 1. Added atoms that lie beneath a neighbour: 0. Atoms other than H, N, O, S and halogens that lie over 1.2 Å from the starting places that they best match: 1 Ge (up to 1.4 Å). Still whole: 0 of the 1 HF. A whole HF that only dispersion holds didn't count, and would probably be lower.", "reaction_energies_eV (negative is downhill)": [{"reaction": "HF(g) → HF(surface, split or whole)", "mean_from_the_starting_surface": {"r²SCAN+rVV10": 0.13, "RPBE": 0.36, "rev-vdW-DF2": 0.17, "HSE06": 0.33}, "methods_on_its_sign": "they agree"}], "taking_off_an_atom": {"about": "The energy to take one atom of the surface into the gas, alone or with ligands from within 5 Å. PET-MAD-S ranked up to 12 unlike atoms that have enough within that reach, mostly with only their own and the nearest others, and DFT relaxed what the easiest of those left behind. That had no further search, so each value is an upper bound on its reaction's energy in this cell. A lone atom was taken from a modified site. Bonds and moves are net changes, since a like atom can drop into the hole. Only these products were tried.", "from_this_surface": [{"leaves_as": "GeHF(g)", "its_unpaired_electrons_in_r²SCAN+rVV10": 0, "energy_eV": {"r²SCAN+rVV10": 3.6, "RPBE": 2.29, "rev-vdW-DF2": 2.79, "HSE06": 3.32}, "methods_on_the_sign": "they agree", "bonds_cut": {"Ge–Ge": 2}, "its_ligands": "It had 2 of its 2 ligands already.", "atoms_tried": 3, "largest_move_of_the_rest_Å": 0.85, "doubts": ["Some of these results are doubtful; see the notes after them."], "with_the_rest_in_its_lowest_known_form": {"about": "Another calculation reached a lower structure of the remaining atoms, by taking GeO off the surface with added O (1 in the cell). Getting there from this one may take several hops, which weren't calculated.", "energy_eV": {"r²SCAN+rVV10": 2.55, "RPBE": 1.5, "rev-vdW-DF2": 2.0, "HSE06": 2.2}}, "notes_on_the_results": {"doubts": ["It has little or no gap in r²SCAN+rVV10, and the mesh was chosen for a slab with one."]}}], "from_the_starting_surface": [{"leaves_as": "GeH(g)", "its_unpaired_electrons_in_r²SCAN+rVV10": 1, "energy_eV": {"r²SCAN+rVV10": 5.27, "RPBE": 4.0, "rev-vdW-DF2": 4.51, "HSE06": 5.09}, "methods_on_the_sign": "they agree", "bonds_cut": {"Ge–Ge": 3}, "net_bonds_gained_by_the_rest": {"Ge–Ge": 2}, "its_ligands": "It had 1 of its 1 ligand already.", "atoms_tried": 2, "largest_move_of_the_rest_Å": 1.29, "doubts": ["Some of these results are doubtful; see the notes after them."], "notes_on_the_results": {"doubts": ["It has little or no gap in r²SCAN+rVV10, and the mesh was chosen for a slab with one."]}}]}, "the_modified_layer": {"about": "All in r²SCAN+rVV10, as means over each group. For the surface's own atoms, two numbers are the values before and after the modification. Bonds are judged by distance. A back bond joins two of the starting surface's atoms, other than H and terminal groups, and counts as broken once it's 25% longer or another atom has gone into it. ICOHP (more negative for a stronger covalent bond, and not a bond energy) and the bond order ICOBI come from our DFT code's own, still provisional projection, and compare only between bonds of the same elements. Bader's charges are left out where their basins are in doubt. Löwdin's depend on the projection, and show only trends.", "added_atoms": [{"atoms": "1 F, bonded to 1 Ge", "height_over_those_Å": 1.52, "Bader_charge_e": -0.73, "Löwdin_charge_e": -0.5, "F–Ge": {"length_Å": 1.764, "ICOHP_eV": -6.6, "ICOBI": 0.63}}, {"atoms": "1 H, bonded to 1 Ge", "height_over_those_Å": 1.24, "Bader_charge_e": -0.35, "Löwdin_charge_e": -0.07, "H–Ge": {"length_Å": 1.547, "ICOHP_eV": -5.9, "ICOBI": 0.87}}], "lowest_and_highest_added_atom_over_the_starting_top_Å": [-2.09, 1.36], "mean_distance_to_the_nearest_like_added_atom_Å": {"F": 11.31, "H": 11.31}, "the_surface's_atoms": [{"atoms": "1 Ge, bonded to 1 F of the added atoms", "rise_Å": 1.1, "Bader_charge_e": [0.31, 0.99], "change_of_Löwdin_charge_e": 0.57, "back_bonds_an_atom": {"before": 3.0, "kept": 2.0, "broken": 1.0}, "kept_back_bonds": {"to": "Ge", "length_Å": [2.431, 2.448], "ICOHP_eV": [-5.32, -5.35], "ICOBI": [0.921, 0.886]}}, {"atoms": "1 Ge, bonded to 1 H of the added atoms", "rise_Å": -0.1, "Bader_charge_e": [0.0, 0.29], "change_of_Löwdin_charge_e": 0.08, "back_bonds_an_atom": {"before": 4.0, "kept": 3.0, "broken": 1.0}, "kept_back_bonds": {"to": "Ge", "length_Å": [2.447, 2.434], "ICOHP_eV": [-5.27, -5.34], "ICOBI": [0.892, 0.905]}}], "broken_back_bonds_in_the_cell": 1}, "levels_eV": {"about": "The edges are the highest filled and lowest empty levels on the mesh, from the vacuum over the top face. The whole slab's are often states of its untreated back, so the upper half's take only levels with a third or more of their weight above about the starting slab's middle, and can jump by 1 eV or more as a level crosses that share. They are a thin slab's, which may be surface states, and aren't the bulk's ionisation energy or electron affinity.", "edges": {"r²SCAN+rVV10": {"before": {"whole_slab": [-4.43, -3.41], "upper_half": [-4.43, -3.41]}, "after": {"whole_slab": [-4.88, -3.85], "upper_half": [-4.88, -3.85]}}, "HSE06": {"before": {"whole_slab": [-4.59, -3.19], "upper_half": [-4.59, -3.19]}, "after": {"whole_slab": [-5.06, -3.64], "upper_half": [-5.06, -3.64]}}}, "rise_of_the_vacuum_level_over_the_held_atoms'_potential": {"r²SCAN+rVV10": 0.43, "RPBE": 0.41, "rev-vdW-DF2": 0.42, "HSE06": 0.45}}, "other_structures": {"others_that_r²SCAN+rVV10_relaxed_to_within_0.01_to_0.2_eV_a_cell": 1}, "structure": {"about": "Relaxed in r²SCAN+rVV10, in Cartesian Å, and without its 48 deepest atoms.", "cell": [[12.0, 0.0, 0.0], [0.0, 11.313, 0.0], [0.0, 0.0, 30.0]], "added": ["F 0.00 6.76 13.81", "H 0.00 9.03 10.35"], "others": ["H 0.00 9.11 12.75", "H 4.03 3.68 12.44", "H 7.98 3.68 12.44", "H 8.02 9.38 12.44", "H 3.98 9.38 12.44", "H 6.00 6.22 12.44", "H 6.00 0.54 12.43", "H 0.00 3.73 12.43", "H 2.00 0.53 12.43", "H 10.01 0.53 12.43", "H 9.44 5.84 12.34", "H 2.57 5.84 12.34", "Ge 0.00 7.65 12.29", "Ge 9.88 6.90 11.31", "Ge 2.12 6.90 11.31", "Ge 8.03 8.48 11.19", "Ge 3.98 8.48 11.19", "Ge 0.00 2.82 11.19", "Ge 2.00 1.44 11.18", "Ge 10.00 1.44 11.18", "Ge 6.00 7.12 11.18", "Ge 4.01 2.81 11.18", "Ge 8.00 2.81 11.18", "Ge 6.00 1.42 11.17", "Ge 6.00 5.66 9.22", "Ge 6.00 11.29 9.22", "Ge 10.01 5.66 9.21", "Ge 1.99 5.66 9.21", "Ge 8.00 4.25 9.21", "Ge 4.00 4.25 9.21", "Ge 8.01 9.90 9.21", "Ge 3.99 9.90 9.21", "Ge 0.00 4.24 9.21", "Ge 2.01 0.02 9.20", "Ge 9.99 0.02 9.20", "Ge 0.00 9.96 9.11"]}, "run_times": ["r²SCAN+rVV10 relaxation of the starting surface in our DFT code, with other functionals' single points (84 atoms): 1,181 s on 16 vCPUs (AMD EPYC).", "r²SCAN+rVV10 relaxations of a gas in our DFT code, with other functionals' single points, 3 runs (2 to 3 atoms): 429 to 1,851 s each on 8 vCPUs (AMD EPYC, AMD EPYC 9755).", "relaxations with the treatment undone, on the learned potential PET-MAD-S (1.6): 38 s on 16 vCPUs (AMD EPYC 9755).", "r²SCAN+rVV10 relaxations of the surfaces that products leave behind, in our DFT code, with other functionals' single points, 2 runs (82 to 83 atoms): 1,580 to 4,518 s each on 16 vCPUs (AMD EPYC).", "HSE06 single points in our DFT code, from r²SCAN+rVV10's states, 2 runs (84 to 86 atoms): 108 to 109 s each on one H100.", "a look for atoms to remove, on the learned potential PET-MAD-S (1.6), 2 runs: 17 to 22 s each on 16 vCPUs (AMD EPYC 9755, Intel Xeon).", "basin hopping on the learned potentials PET-MAD-XS and PET-MAD-S (1.6), 3 runs (86 atoms): 590 to 831 s each on 16 vCPUs (AMD EPYC, Intel Xeon).", "r²SCAN+rVV10 relaxations of a coverage's candidates in our DFT code, with other functionals' single points (86 atoms): 2,423 s on 16 vCPUs (AMD EPYC).", "relaxations with a learned potential, and not DFT, 3 runs (86 atoms): 1 s each on one shared H100."]}